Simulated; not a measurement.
{"formula": "Pd3CuAs", "space_group": "P2_1/m", "property": "plasma frequency and Fermi velocity", "method": {"name": "r²SCAN", "program": "The DFT code and BoltzTraP2 26.3.1", "known_error": "In our tests on 28 metals, its plasma frequencies missed the measured ones by 13% in the median and were mostly too high, most of all in the magnets Fe and FeSn, at 1.7 and 2.6 times the measured."}, "notes": ["BoltzTraP2 interpolated the bands from 2794 irreducible k-points. The sums over the Fermi surface are at 300 K, without spin–orbit coupling. The plasma frequency is Drude's, unscreened. All electrons are taken to have one mean free path λ, which isn't calculated. Correlations that make electrons heavier are left out."], "values": {"plasma_frequency_eV": 3.99, "rms_fermi_velocity_1e5_m_per_s": 5.04, "resistivity_times_mean_free_path_1e-16_ohm_m2": 16.5, "lowest_plasma_frequency_eV": 3.31, "highest_plasma_frequency_eV": 4.58, "resistivity_times_mean_free_path_along_best_axis_1e-16_ohm_m2": 12.8, "resistivity_times_mean_free_path_along_worst_axis_1e-16_ohm_m2": 23.4}, "structure": {"cell": {"a": 5.428, "b": 4.192, "c": 6.682, "beta": 106.43}, "sites": [["Pd", "2e", 0.1766, 0.25, 0.0328], ["Pd", "2e", 0.3292, 0.25, 0.4683], ["Pd", "2e", 0.7803, 0.25, 0.2774], ["Cu", "2e", 0.5406, 0.25, 0.8706], ["As", "2e", 0.874, 0.25, 0.689]], "relaxed_in": "r²SCAN", "starting_structure": "a calculated one from the Alexandria database"}, "ground_state": {"method": "r²SCAN", "program": "dft", "energy_above_hull_meV_per_atom": 65, "magnetic_order": "none"}, "notes_on_the_results": {"notes": ["The plasma frequency is 4.58 eV along b, 3.98 at 7° from [101] and 3.31 at 5° from [10−1], with a root mean square of 3.99. On their own k-mesh, these sums have 0.35 states per eV and atom at the Fermi level.", "The resistivity times λ is 12.8 × 10⁻¹⁶ Ω m² along b, 16.3 at 5° from [101] and 23.4 at 7° from [10−1], with a harmonic mean of 16.5."]}, "run_times": {"this_property": ["r²SCAN single point with band energies, 9 runs (10 atoms, 288 k-points): from 11 s (bands at 384 k-points) to 27 s (bands at 931 k-points) on 16 vCPUs (AMD EPYC), summing to 2.7 min.", "BoltzTraP2, band interpolation and Boltzmann transport, 4 runs (10 atoms, 4 bands): from 5 s (145 irreducible k-points) to 54 s (2,794 irreducible k-points) on 4 vCPUs (AMD EPYC), summing to 72 s.", "Together these used 48 vCPU-minutes."]}}